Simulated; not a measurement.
{"formula": "Ba5Sr", "space_group": "Cm", "property": "orbital make-up of the electronic states", "method": {"name": "r²SCAN, with Löwdin's projections of the states", "program": "our DFT code", "known_error": "In our tests on 61 crystals, our DFT code and VASP agreed within 0.05 eV on a centre and 1 point on a share nine times in ten, but another choice of orbitals often changes a share by 10 to 60% of itself, and typically moves a centre by 0.1 eV, or by 0.3 for an early metal's d and 0.7 for a metal's p."}, "notes": ["Our DFT code projects the states on free atoms' orbitals, made orthogonal by Löwdin's method, and our own script averages over energy, so counts and shares are approximate.", "A shell's centre is the mean energy of the middle 80% of its filled states, over all its element's atoms, and its marks are the means around their 10% and 90% points. Its count includes its share of the bonds, so a formally empty shell has one too.", "Energies are from the Fermi level, and states are counted down to −17 eV. A shell may have gaps between its marks, so its centre is a mean and needn't be a level. Weight in a distant band can pull a mark far out, and the centre too.", "Densities of states are of both spins, and are converged to about 5%, except beside narrow peaks and in dips. Those at the Fermi level are averaged over about 0.1 eV, so beside a steep edge they take in its tail.", "The rest of the states lies in shells that aren't named, such as most elements' outer s, or in no orbital, as between the atoms. Most metals' empty p shells aren't projected on, so their neighbours' counts and shares take in part of that weight.", "The empty d shells of Ba and Sr are projected on for the shares, and not for the counts.", "The d shells of Ba and Sr are wide enough to take in part of the neighbours' states, so their weight at the Fermi level can be too high.", "These states are calculated without spin–orbit coupling, which would split Ba 5p."], "caution": "The crystal's structure or ground state is in some doubt; see the notes after the results.", "structure": {"cell": {"a": 16.506, "b": 4.563, "c": 10.718, "beta": 103.99}, "sites": [["Ba", "2a", 0, 0, 0], ["Ba", "2a", 0.053, 0, 0.6034], ["Ba", "2a", 0.3291, 0, 0.6573], ["Ba", "2a", 0.3839, 0, 0.2729], ["Ba", "2a", 0.7212, 0, 0.9397], ["Sr", "2a", 0.6633, 0, 0.3277]], "relaxed_in": "r²SCAN", "starting_structure": "a calculated one from the Alexandria database"}, "values": {"filled_shells": {"Ba 5p": {"electrons_per_atom": 6.0, "centre_eV": -14.71, "lower_mark_eV": -14.9, "upper_mark_eV": -14.6}}, "states_at_the_fermi_level_per_eV_per_atom": 0.38, "mean_states_per_eV_per_atom_in_ranges_from_the_fermi_level": {"−1.5 to 0 eV": 1.08, "−0.3 to 0 eV": 0.71, "0 to 0.3 eV": 0.83, "0 to 1.5 eV": 1.84}, "shares_at_the_fermi_level_percent": {"Ba 5d": 70, "Sr 4d": 10, "the rest": 20}, "states_at_the_fermi_level_per_eV_per_atom_of_its_element": {"Ba 5d": 0.32, "Sr 4d": 0.22}}, "ground_state": {"method": "r²SCAN", "program": "our DFT code", "energy_above_hull_meV_per_atom": 0, "magnetic_order": "ferromagnetic", "kind_of_order_is_decided_in_this_method": false}, "notes_on_the_results": {"notes": ["Within 1.5 eV of the Fermi level the density of states, per eV and atom and averaged over about 0.1 eV, is highest (3.26) at +1.45 eV. Within 1.5 eV of the Fermi level it is lowest (0.38) at the Fermi level.", "The remaining notes are on the crystal's structure and ground state.", "The magnetic order is undecided, since no order with opposed spins was tried. DFT often gives a metal weak moments that the real one lacks, so this one's may not be real."]}, "run_times": {"this_property": ["Our DFT code, r²SCAN single point with density of states, 2 runs (6 atoms, 256 k-points, 1,575-point k-mesh for the density of states, spin-polarised): 14 to 16 min each on 16 vCPUs (Intel Xeon).", "Of these, the runs added for the analysis of the shells (methods run: r²SCAN) used 4.3 vCPU-hours.", "Of these, the runs added for the analysis of the Fermi level (methods run: r²SCAN) used 3.8 vCPU-hours.", "A calculation may also rest on runs that weren't added for it."]}}